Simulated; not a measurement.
{"fragment": "CH3C(C)NH2", "formula": "C3H5N", "face": "CoSi₂(110)", "about": "Part of a network of reactions for the thermal atomic layer deposition of CoSi2 on itself. The slab was cut from the crystal at rev-vdW-DF2's lattice (a = 5.349 Å), and is 7.6 Å thick, with its lowest 60% of atoms held and Co and Si outermost. In rev-vdW-DF2 its surface energy is 16% above that of the lowest face that was tried, (111), at chemical potentials midway between those of the film's equilibria with its two neighbouring solids. In rev-vdW-DF2's tests of this slab with Cl, CO and an adatom, a finer k-mesh than the energies' moved an energy of adsorption by up to 0.03 eV (1.8%), a wider cell (where the site was the same) by 0.02 eV (1.3%), and more held layers by 0.03 eV (1.8%), where the percentages are of those energies' mean size.", "method": "Plane-wave PAW DFT. rev-vdW-DF2 made the structures and vibrations, from starts that learned potentials proposed, and r²SCAN+rVV10, optB88-vdW and RPBE are single points on those structures. optB88-vdW is close kin to rev-vdW-DF2, so their agreement shows little, and RPBE has no dispersion, so it binds large fragments too weakly. A star marks what is adsorbed. Each fragment is alone in its cell on a clean face, where a film that grows is crowded and rough. Energies are electronic, with no zero-point energy unless they say so. The slab is Co30Si60, with its lowest 54 atoms held, in a cell of 1.21 nm² by 25 Å, with a dipole correction. Its k-mesh is 2×2 shifted for structures and 3×3 shifted for energies, which are extrapolated from a Gaussian smearing of 0.2 eV. Each energy had a search for lower electronic states. rev-vdW-DF2's also tested for a magnet, and the other methods have spin only where it found one. Free molecules and solids were relaxed in rev-vdW-DF2 too, in cells and meshes of their own, and each method has one cutoff for them and the slab. Atoms count as bonded within 1.22 times the sum of their covalent radii plus 0.1 Å, and hollows of different stacking aren't told apart. Wavenumbers are with the slab held still, so by the reduced mass the stretch of a bond to one of its atoms is too low, by up to about half where that atom is much the lighter.", "search": "The learned potential PET-MAD relaxed 112 starts, which were made by docking it at random sites. It then tried 64 changes to the lowest. Another learned potential relaxed 144 more starts. DFT relaxed 5 of the proposed structures.", "known_errors": ["Against 9 binding energies of H, O and small molecules on Ru, Rh and Ir, derived from measurements, the mean absolute error was 0.33 eV (29% of the mean size) in rev-vdW-DF2, 0.49 (43%) in r²SCAN+rVV10, 0.33 (29%) in optB88-vdW and 0.29 (25%) in RPBE. In rev-vdW-DF2, all of them were too strong. RPBE's error is mostly that of NH₃ and two alkanes, which it binds too weakly or not at all. In rev-vdW-DF2, 7 differences between them of over 0.2 eV (0.61 on average) were 25% off, and 100% had the right sign. So rev-vdW-DF2 missed our pass mark (0.2 eV and 25%, with differences under 50% off and 85% right in sign). Trends between faces are barely tested. No measured case had a halogen, a precursor or a large ligand, or was on Mo or a compound.", "A random 75 early fragments were searched again, about three times as hard and from another seed. In rev-vdW-DF2 that found a state over 0.1 eV lower (3% of a mean formation energy) in 6 of them, by at most 0.8 eV. The larger ones among them had had about 50 to 65 starts on PET-MAD, where later ones have 112."], "first_starts_that_became_something_else_on_PET-MAD": {"cyclo[C(CH3)CNH2]*": 1}, "formation_energy_eV": {"reaction": "3 CH4(g) + NH3(g) → CH3C(C)NH2* + 5 H2(g)", "rev-vdW-DF2": 2.82, "r²SCAN+rVV10": 3.15, "optB88-vdW": 2.73, "RPBE": 3.89, "range": "1.16 eV, 37% of their mean size (0.42 eV without RPBE)", "signs": "agree"}, "in_rev-vdW-DF2": {"bonded": "C to 2 Si", "bonds_to_the_slab_Å": {"C1–Si(s)": [1.85, 1.86]}, "own_bonds_Å": {"C1–C2": 1.38, "C2–C3": 1.5, "C3–H4": 1.1, "C3–H5": 1.1, "C3–H6": 1.1, "C2–N7": 1.36, "N7–H8": 1.01, "N7–H9": 1.02}, "bader_charge_e": -1.18, "bader_charges_e": {"C1": -1.43, "C2": 0.49, "C3": 0.02, "H4": 0.03, "H5": 0.02, "H6": 0.02, "N7": -1.13, "H8": 0.4, "H9": 0.4}, "work_function_eV": {"clean": 5.09, "with_it": 4.07}, "largest_move_of_a_slab_atom_Å": 0.09, "wavenumbers_cm-1": "18i 50 68 89 207 243 253 309 489 497 579 718 905 988 1008 1123 1331 1359 1416 1422 1520 1598 2933 2986 3042 3448 3589", "poses_and_their_eV_above_it_on_the_structures_mesh": [["C to 2 Si", 0.0], ["C to 2 Si; N to 1 Co", 0.13], ["C to 2 Co and 2 Si", 0.23]], "structure_Å": "C1 0.00 0.00 1.24; C2 -0.01 -0.04 2.62; C3 1.18 0.35 3.45; H4 2.01 0.69 2.82; H5 0.91 1.17 4.14; H6 1.53 -0.50 4.05; N7 -1.09 -0.44 3.32; H8 -1.08 -0.48 4.33; H9 -1.94 -0.74 2.83; Si(s) -1.29 -0.44 -0.03; Si(s) 1.28 0.46 -0.01"}, "run_times": ["a search for a fragment's poses with the learned potential PET-MAD (99 atoms): 1,450 s on 16 vCPUs (Intel Xeon).", "relaxations with a learned potential, and not DFT (99 atoms): 29 s on one shared H100.", "rev-vdW-DF2 relaxation of a slab, 6 runs (90 to 99 atoms): 25 to 348 s each on 16 vCPUs (AMD EPYC, Intel Xeon).", "rev-vdW-DF2 single point on a slab, with a search for lower electronic states, 3 runs (90 to 99 atoms): 59 to 470 s each on 16 vCPUs (AMD EPYC, Intel Xeon).", "r²SCAN+rVV10 single point on a slab, with a search for lower electronic states, 2 runs (90 to 99 atoms): 132 to 418 s each on 16 vCPUs (AMD EPYC, Intel Xeon).", "optB88-vdW single point on a slab, with a search for lower electronic states, 2 runs (90 to 99 atoms): 87 to 154 s each on 16 vCPUs (Intel Xeon).", "RPBE single point on a slab, with a search for lower electronic states, 2 runs (90 to 99 atoms): 38 to 52 s each on 16 vCPUs (AMD EPYC, Intel Xeon).", "rev-vdW-DF2 force constants of an adsorbate by finite differences in the DFT code, 2 runs (99 atoms): 309 to 448 s each on 16 vCPUs (AMD EPYC)."]}